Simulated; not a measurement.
{"formula": "YPS4", "space_group": "I4_1/acd", "property": "point defect", "of": {"defect": "F on S's site", "site": ["S", "32g", 0.0882, 0.1133, 0.0034]}, "method": {"name": "r²SCAN supercell at one k-point, searched from several starting structures in PBEsol, corrected for its size, and set against HSE06's band edges", "program": "VASP 6.6.1, with our DFT code for the band edges and the permittivity, and pydefect 0.10.1 for the correction"}, "notes": ["Charges from +1 to −1 were calculated, in a supercell of 48 atoms whose images lie 10.7 Å apart. There, at one mean-value k-point, away from Γ, VASP relaxed eleven defect structures with PBEsol, and then, with r²SCAN, the best at each charge that the defect held. A relaxation stops, often at its first step in the second functional, once it is predicted to gain under 4 meV more in the first or 8 meV in the second, and that gain is counted. One that runs out of steps may have up to 50 meV left. The size correction (after Kumagai and Oba) uses a static permittivity of 10.3 to 11.8 by axis. Of two sites it is on the one that is lowest at a charge of +1, by 0.28 eV in PBEsol. Its other charges were started only there, and on another site its levels may differ.", "The remaining notes are on the crystal's structure and ground state.", "The gap in r²SCAN is typically 20 to 30% too narrow, by our tests."], "caution": "Some of these results are doubtful; see the notes after them.", "structure": {"origin_choice": 2, "cell": {"a": 10.74, "c": 19.095}, "sites": [["Y", "8a", 0, 0.25, 0.375], ["Y", "8b", 0, 0.25, 0.125], ["P", "16e", 0.0377, 0, 0.25], ["S", "32g", 0.0661, 0.0043, 0.8391], ["S", "32g", 0.0882, 0.1133, 0.0034]], "relaxed_in": "r²SCAN", "starting_structure": "a measured one from the Crystallography Open Database"}, "values": {"host_band_gap_eV": 3.21, "stable_charges": [1, -1], "transition_levels": [{"charges": "+1/-1", "above_valence_band_eV": 1.74, "below_conduction_band_eV": 1.46}], "formation_energy_with_fermi_level_at_valence_band_top_eV": {"+1": -0.34, "0": 1.63, "-1": 3.15}, "formation_energy_with_fermi_level_in_mid_gap_eV": 1.27, "growth_for_these_energies": {"favours_the_defect": "most", "chemical_potentials_from_elements_at_0_K_eV": {"F": -3.99, "S": -0.32}, "in_equilibrium_with": ["solid YF₃ from the Materials Project", "solid PS (structure by analogy)"]}, "capture_of_a_carrier": {"charge_before": 0, "captures": "electron", "zero_phonon_line_eV": 1.69, "relaxation_energy_eV": 0.88, "mean_phonon_energy_meV": 39, "huang_rhys_factor": 22.8, "classical_barrier_to_nonradiative_capture_eV": 0.18, "emission_peak_if_radiative_eV": 0.81, "emission_width_at_300_K_eV": 0.55}}, "ground_state": {"method": "r²SCAN", "program": "our DFT code", "energy_above_hull_meV_per_atom": 0, "magnetic_order": "none"}, "notes_on_the_results": {"notes": ["Aligned by the mean electrostatic potential, HSE06's valence-band top lies 0.41 eV below r²SCAN's, and its conduction-band bottom 0.23 eV above r²SCAN's, whose gap is 2.57 eV with the supercell's settings. Unless it is said below, a deep level stays put while those edges move, so its depth changes by that edge's shift.", "The level (+1/−1) takes more than one electron at once (negative U), and there the charge 0 lies 0.22 eV higher.", "At a charge of +1, it has 1 P at 1.60 Å, where S had 1 P at 2.04 Å and 1 Y at 2.91 Å (of which 1 Y is now 3.65 Å away), and lies 0.8 Å off the site. At a charge of −1, it has 2 Y at 2.27 Å and 1 P at 2.67 Å, where S had 1 P at 2.04 Å and 1 Y at 2.91 Å, and lies 1.1 Å off the site.", "At a charge of 0 the defect can capture an electron from the conduction-band bottom, which frees 1.69 eV. The atoms then move, by 3.6 amu^½ Å in mass-weighted distance, and give 0.88 eV to phonons, so the emission peaks at 0.81 eV. Of that relaxation, 0.17 eV is the correction for the cell's size, mostly for the ions' polarisation beyond it. The motion and its forces are only those within the cell. By the forces that set off that motion, the phonons' mean energy is 39 meV, and so the Huang–Rhys factor is 23. That makes the band 0.44 eV wide at half its height in the cold, and 0.55 eV at 300 K. The two states' parabolas cross 0.18 eV up, which is the classical barrier to capture without light. Any error in HSE06's gap passes into these energies. This capture is at the level (0/−1), 1.52 eV above the valence-band top and 1.69 eV below the conduction-band bottom. That isn't among the levels above, since the state at a charge of 0 misses being stable by 0.22 eV where it comes nearest. In that state, with one unpaired electron and 88% of the atoms' spin on one P and three S, it has 2 Y at 2.29 Å and 1 P at 2.72 Å, where S had 1 P at 2.04 Å and 1 Y at 2.91 Å, and lies 1.0 Å off the site. Stiff modes rule the phonons' mean energy, so the Huang–Rhys factor is a lower bound. The electron is taken from its band's edge, though by this method it first traps itself in this crystal, by perhaps 0.21 eV, which would lower the zero-phonon line by as much. In our tests in GaN, this method's emission peaks were 0.15 to 0.9 eV too low.", "F₂ is taken as no richer than at 1000 K and 1 bar, and all else is at 0 K. With the Fermi level less than 0.34 eV above the valence-band top, or less than 0.06 eV below the conduction-band bottom, its energy is below zero, so it would form until it had pushed the Fermi level back.", "Only the nearest neighbours are listed, so longer bonds may be left out. HSE06 often makes so wide a gap too narrow, by a few tenths of an eV or, in the widest, by over 2 eV, so levels may lie further from one edge or both than is given, and one just inside the true gap may be missed. The edges' error also passes into the formation energies of charged states, and of those with a shallow or localised carrier.", "The remaining notes are on the crystal's structure and ground state.", "Only estimates put some other structures of this formula higher, so one may still be lower. They rest on stored DFT results in our DFT code's r²SCAN+rVV10, shifted by a fit to the scale of our DFT code's r²SCAN. Only the shift depends on structures that a learned potential relaxed."], "on_the_method": {"known_error": "Twenty donors' levels were 0.15 eV from measured ones on average, but the seven deeper than 0.1 eV were 0.4 off and the worst 1.4; formation energies were 0.5 eV off for Schottky and Frenkel pairs, nearly all in halides, and a like calculation of neutral oxygen vacancies was 0.8 eV off."}}, "run_times": {"this_property": ["Our DFT code, r²SCAN single point (48 atoms, 16 k-points): 24 s on 4 vCPUs (Intel Xeon).", "Our DFT code, HSE06 single point with band energies (48 atoms, 2×2×2 k-mesh, bands at 2 k-points): 3.5 min on 32 vCPUs (Intel Xeon).", "Our DFT code, r²SCAN single point with band energies (48 atoms, 16 k-points, bands at 4 k-points): 15 s on 16 vCPUs (Intel Xeon).", "Our DFT code, r²SCAN DFPT Γ-point phonons, permittivity and Born charges with their ground state (48 atoms, 16 k-points, further k-points of its own for the field's response): 2.5 min on 16 vCPUs (AMD EPYC).", "pydefect, finite-size charge corrections, 12 runs: 2 to 3 s each on 4 vCPUs (AMD EPYC), summing to 34 s.", "Its runs, timed or not, include those on the perfect crystal, and any on an element, but not those behind its hull of competing phases."]}}